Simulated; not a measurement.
{"formula": "YF3", "space_group": "Pnma", "property": "a dopant's or impurity's charge states, levels and formation energy", "of": {"defect": "Ni on Y's site"}, "series": ["Guests on Y's site in YF3 (Pnma)", "Ni on Y's site in different crystals"], "results": {"r²SCAN": {"method": {"name": "r²SCAN supercell at one k-point, searched from several starting structures in PBEsol, corrected for its size, and set against HSE06's band edges", "program": "VASP 6.6.1 for the supercells and the alignment of the band edges, and our DFT code for the host's permittivities, gap in HSE06 and competing phases, with our own scripts for the search, the relaxations and the size correction", "known_error": "As it's run here, against 45 measured levels of 3d metals on a site (19 in Si or Ge), this method was 0.21 eV off on average, or 17% of the gap (101% at worst), and mostly too high, where guessing mid-gap is 24% off. Any that it didn't find in the gap (8) count as at its edge. That missed our pass mark, since it often mistook the change from one guest to another. As it's run here, 30 levels of 3d metals were 0.19 eV from measured ones on average, or 22% of their mean depth, and mostly too high. Any that it didn't find in the gap (1) count as at its edge. The tests of the method as it's run here weren't blind: the calculation, and our rules for which values count, were refined after results on those cases had been seen, though nothing was fitted to them. With earlier builds and no larger supercell, a blind test passed our mark on 28 levels of Ti to Cu, nearly all in tetrahedral semiconductors, whose depths were 0.18 eV from measured ones on average (21% of the mean depth), though both in gaps of over 3.5 eV were 0.8 eV too high. Formation energies were checked only for 8 interstitial 3d metals in Si, and were 0.43 eV (16%) from measured ones on average, and mostly too low.", "formation_energies": "They are VASP's, and aren't shifted to our DFT code's, since no repeat in that code gave one. Only one of the host's elements is set by our DFT code's formation energy of the host. VASP's PAW files here are lighter, and on 247 binary compounds such files' formation energies differed from our DFT code's by 2% on average, but by up to 0.6 eV an ion in oxides."}, "values": {"stable_charges": null, "transition_levels": null, "formation_energy_with_fermi_level_at_valence_band_top_eV": null, "formation_energy_with_fermi_level_in_mid_gap_eV": null}}, "HSE06": {"method": {"name": "HSE06 supercell at one k-point, with the atoms relaxed from where r²SCAN left them after a search in PBEsol, and also from where the other hybrid did, and corrected for its size", "program": "Our DFT code, after the semilocal runs in VASP 6.6.1, with our own scripts for the search, the relaxations and the size correction", "known_error": "As it's run here, against 45 measured levels of 3d metals on a site (19 in Si or Ge), this method was 0.18 eV off on average, or 16% of the gap (101% at worst), where guessing mid-gap is 24% off. Any that it didn't find in the gap (7) count as at its edge. That missed our pass mark, since it often mistook the change from one guest to another. As it's run here, 30 levels of 3d metals were 0.18 eV from measured ones on average, or 21% of their mean depth. Any that it didn't find in the gap (5) count as at its edge. The tests of the method as it's run here weren't blind: the calculation, and our rules for which values count, were refined after results on those cases had been seen, though nothing was fitted to them."}, "values": {"stable_charges": null, "transition_levels": null}}, "DD-RSH-CAM": {"method": {"name": "DD-RSH-CAM supercell at one k-point, with the atoms relaxed from where r²SCAN left them after a search in PBEsol, and also from where the other hybrid did, and corrected for its size", "program": "Our DFT code, after the semilocal runs in VASP 6.6.1, with our own scripts for the search, the relaxations and the size correction", "known_error": "As it's run here, against 42 measured levels of 3d metals on a site (19 in Si or Ge), this method was 0.23 eV off on average, or 19% of the gap (89% at worst), where guessing mid-gap is 24% off. Any that it didn't find in the gap (7) count as at its edge. That missed our pass mark, since it often mistook the change from one guest to another. It gave no value for 3 more. As it's run here, 27 levels of 3d metals were 0.44 eV from measured ones on average, or 51% of their mean depth. We count that as a miss. Any that it didn't find in the gap (7) count as at its edge. It gave no value for 3 more, which may be the harder ones. The tests of the method as it's run here weren't blind: the calculation, and our rules for which values count, were refined after results on those cases had been seen, though nothing was fitted to them."}, "values": {"stable_charges": null, "transition_levels": null}}}, "explaining_quantities": {"about": "These are for the first supercell, and the charges that came out stable, except those whose energy is only an estimate. Each functional relaxes from the last one's structure, and stops once it's predicted to gain under 8 meV more (16 in r²SCAN, after its first step), so distances may be a few hundredths of an Å off its own minimum, or still the last one's. One k-point can split bonds that should be equal, by as much as 6% for a soft centre in a narrow gap, and so a splitting of that size doesn't show a real distortion. A guest's move off its site may be false too. Orbitals are Kohn–Sham ones at the supercell's one k-point, which misses the band edges, and count from that functional's own valence-band top with no correction for the cell's charge, so they aren't transition levels. The nearest atoms needn't all be bonded.", "host_band_edges_on_r²SCAN's_structure_with_the_mean_potentials_aligned": {"r²SCAN": {"valence_band_top_eV": 0.0, "conduction_band_bottom_eV": 8.68}, "HSE06": {"valence_band_top_eV": -1.09, "conduction_band_bottom_eV": 9.17}}, "r²SCAN": {"moments_and_shares": "within VASP's atomic spheres", "nearest_atoms_of_the_replaced_atom_Å": {"F": [2.29, 2.29, 2.29, 2.3, 2.3, 2.3, 2.3, 2.3, 2.5]}, "by_charge": {"+3": {"is_settled": false, "nearest_atoms_Å": {"F": [1.77, 1.77, 1.8, 1.8, 1.81, 1.81, 2.92, 3.01, 3.13]}, "guest_off_its_site_Å": 0.62, "largest_move_of_a_host_atom_Å": 1.62, "the_cell's_moment_μB": 0, "highest_filled_orbital": {"eV": 0.04, "percent_on_the_guest": 1}, "lowest_empty_orbital": {"eV": 0.08, "percent_on_the_guest": 2}}, "+2": {"is_settled": false, "nearest_atoms_Å": {"F": [1.77, 1.77, 1.8, 1.81, 1.81, 1.82, 2.93, 3.05, 3.11]}, "guest_off_its_site_Å": 0.63, "largest_move_of_a_host_atom_Å": 1.57, "the_cell's_moment_μB": 1, "moment_on_the_guest_μB": -0.02, "highest_filled_orbital": {"eV": 0.2, "percent_on_the_guest": 0}, "lowest_empty_orbital": {"eV": 1.1, "percent_on_the_guest": 5}}, "+1": {"is_settled": false, "nearest_atoms_Å": {"F": [1.79, 1.79, 1.81, 1.81, 1.82, 1.82, 2.96, 3.04, 3.12]}, "guest_off_its_site_Å": 0.57, "largest_move_of_a_host_atom_Å": 1.02, "the_cell's_moment_μB": 0, "highest_filled_orbital": {"eV": 0.42, "percent_on_the_guest": 2}, "lowest_empty_orbital": {"eV": 1.48, "percent_on_the_guest": 60}}, "0": {"is_settled": false, "nearest_atoms_Å": {"F": [1.83, 1.83, 1.85, 1.85, 1.91, 2.78, 2.81, 2.88, 3.13]}, "largest_move_of_a_host_atom_Å": 0.41, "the_cell's_moment_μB": 1, "moment_on_the_guest_μB": 0.95, "highest_filled_orbital": {"eV": 0.36, "percent_on_the_guest": 2}, "lowest_empty_orbital": {"eV": 1.5, "percent_on_the_guest": 58}}, "-1": {"is_settled": false, "nearest_atoms_Å": {"F": [1.95, 2.03, 2.06, 2.07, 2.11, 2.64, 2.71, 2.82, 3.09]}, "guest_off_its_site_Å": 0.51, "largest_move_of_a_host_atom_Å": 0.27, "the_cell's_moment_μB": 2, "moment_on_the_guest_μB": 1.78, "highest_filled_orbital": {"eV": 1.65, "percent_on_the_guest": 91}, "lowest_empty_orbital": {"eV": 4.9, "percent_on_the_guest": 91}}, "-2": {"is_settled": false, "nearest_atoms_Å": {"F": [2.01, 2.05, 2.12, 2.12, 2.76, 2.77, 2.86, 2.86, 3.01]}, "guest_off_its_site_Å": 0.91, "largest_move_of_a_host_atom_Å": 0.29, "the_cell's_moment_μB": 1, "moment_on_the_guest_μB": 0.99, "highest_filled_orbital": {"eV": 6.67, "percent_on_the_guest": 96}, "lowest_empty_orbital": {"eV": 8.44, "percent_on_the_guest": 87}}, "-3": {"is_settled": false, "nearest_atoms_Å": {"F": [1.81, 1.85, 2.39, 2.61, 2.74, 3.1, 3.2], "Y": [2.59, 2.94]}, "guest_off_its_site_Å": 1.63, "largest_move_of_a_host_atom_Å": 0.57, "the_cell's_moment_μB": 0, "highest_filled_orbital": {"eV": 6.12, "percent_on_the_guest": 92}, "lowest_empty_orbital": {"eV": 8.73, "percent_on_the_guest": 12}}}}, "HSE06": {"moments_and_shares": "Hirshfeld's and Voronoi's, in our DFT code", "nearest_atoms_of_the_replaced_atom_Å": {"F": [2.29, 2.29, 2.29, 2.3, 2.3, 2.3, 2.3, 2.3, 2.51]}, "by_charge": {"+3": {"is_settled": false, "nearest_atoms_Å": {"F": [1.73, 1.77, 1.77, 1.78, 1.78, 1.81, 2.86, 2.87, 3.12]}, "guest_off_its_site_Å": 0.68, "largest_move_of_a_host_atom_Å": 1.65, "the_cell's_moment_μB": 0, "highest_filled_orbital": {"eV": 0.18, "percent_on_the_guest": 0}, "lowest_empty_orbital": {"eV": 2.33, "percent_on_the_guest": 4}}, "+2": {"is_settled": false, "nearest_atoms_Å": {"F": [1.75, 1.76, 1.77, 1.78, 1.78, 1.79, 2.88, 3.11, 3.16]}, "guest_off_its_site_Å": 0.66, "largest_move_of_a_host_atom_Å": 1.52, "the_cell's_moment_μB": 1, "moment_on_the_guest_μB": -0.01, "highest_filled_orbital": {"percent_on_the_guest": 0}, "lowest_empty_orbital": {"eV": 2.85, "percent_on_the_guest": 31}}, "+1": {"is_settled": false, "nearest_atoms_Å": {"F": [1.8, 1.82, 1.82, 1.83, 1.9, 2.62, 2.68, 2.96, 3.1]}, "guest_off_its_site_Å": 0.64, "largest_move_of_a_host_atom_Å": 0.43, "the_cell's_moment_μB": 2, "moment_on_the_guest_μB": 0.94, "highest_filled_orbital": {"eV": 0.27, "percent_on_the_guest": 0}, "lowest_empty_orbital": {"eV": 3.29, "percent_on_the_guest": 0}}, "0": {"is_settled": false, "nearest_atoms_Å": {"F": [1.8, 1.81, 1.82, 1.82, 1.91, 2.82, 2.86, 2.9, 3.14]}, "guest_off_its_site_Å": 0.6, "largest_move_of_a_host_atom_Å": 0.43, "the_cell's_moment_μB": 1, "moment_on_the_guest_μB": 0.94, "highest_filled_orbital": {"eV": 0.29, "percent_on_the_guest": 0}, "lowest_empty_orbital": {"eV": 3.71, "percent_on_the_guest": 60}}, "-1": {"is_settled": false, "nearest_atoms_Å": {"F": [1.96, 2.03, 2.06, 2.08, 2.13, 2.65, 2.72, 2.81, 3.11]}, "guest_off_its_site_Å": 0.5, "largest_move_of_a_host_atom_Å": 0.27, "the_cell's_moment_μB": 2, "moment_on_the_guest_μB": 1.82, "highest_filled_orbital": {"eV": 0.99, "percent_on_the_guest": 80}, "lowest_empty_orbital": {"eV": 7.4, "percent_on_the_guest": 89}}, "-2": {"is_settled": false, "nearest_atoms_Å": {"F": [2.06, 2.13, 2.17, 2.17, 2.79, 2.79, 2.83, 2.83, 2.93]}, "guest_off_its_site_Å": 0.78, "largest_move_of_a_host_atom_Å": 0.28, "the_cell's_moment_μB": 1, "moment_on_the_guest_μB": 0.96, "highest_filled_orbital": {"eV": 6.44, "percent_on_the_guest": 93}, "lowest_empty_orbital": {"eV": 10.31, "percent_on_the_guest": 2}}, "-3": {"is_settled": false, "nearest_atoms_Å": {"F": [1.83, 1.86, 2.4, 2.63, 2.77, 3.13, 3.17], "Y": [2.59, 2.98]}, "guest_off_its_site_Å": 1.6, "largest_move_of_a_host_atom_Å": 0.61, "the_cell's_moment_μB": 0, "moment_on_the_guest_μB": 0.27, "highest_filled_orbital": {"eV": 6.78, "percent_on_the_guest": 65}, "lowest_empty_orbital": {"eV": 10.22, "percent_on_the_guest": 22}}}}, "DD-RSH-CAM": {"moments_and_shares": "Hirshfeld's and Voronoi's, in our DFT code", "nearest_atoms_of_the_replaced_atom_Å": {"F": [2.27, 2.28, 2.29, 2.29, 2.29, 2.29, 2.31, 2.31, 2.55]}, "by_charge": {"+3": {"is_settled": false, "nearest_atoms_Å": {"F": [1.71, 1.73, 1.73, 1.73, 1.74, 1.74, 2.93, 2.94, 3.13]}, "guest_off_its_site_Å": 0.7, "largest_move_of_a_host_atom_Å": 1.68, "the_cell's_moment_μB": 0, "highest_filled_orbital": {"eV": 0.15, "percent_on_the_guest": 0}, "lowest_empty_orbital": {"eV": 7.05, "percent_on_the_guest": 8}}, "+1": {"is_settled": false, "nearest_atoms_Å": {"F": [1.83, 1.83, 1.86, 1.88, 1.88, 2.6, 2.65, 2.98, 3.05]}, "guest_off_its_site_Å": 0.65, "largest_move_of_a_host_atom_Å": 0.42, "the_cell's_moment_μB": 4, "moment_on_the_guest_μB": 2.6, "highest_filled_orbital": {"eV": 0.18, "percent_on_the_guest": 0}, "lowest_empty_orbital": {"eV": 7.82, "percent_on_the_guest": 0}}, "0": {"is_settled": false, "nearest_atoms_Å": {"F": [1.84, 1.84, 1.84, 1.88, 1.88, 2.84, 2.85, 2.92, 3.1]}, "guest_off_its_site_Å": 0.62, "largest_move_of_a_host_atom_Å": 0.39, "the_cell's_moment_μB": 3, "moment_on_the_guest_μB": 2.61, "highest_filled_orbital": {"eV": 0.23, "percent_on_the_guest": 0}, "lowest_empty_orbital": {"eV": 8.4, "percent_on_the_guest": 89}}, "-1": {"is_settled": false, "nearest_atoms_Å": {"F": [1.96, 2.03, 2.06, 2.08, 2.13, 2.71, 2.76, 2.85, 3.11]}, "guest_off_its_site_Å": 0.51, "largest_move_of_a_host_atom_Å": 0.28, "the_cell's_moment_μB": 2, "moment_on_the_guest_μB": 1.89, "highest_filled_orbital": {"eV": 0.27, "percent_on_the_guest": 6}, "lowest_empty_orbital": {"eV": 13.41, "percent_on_the_guest": 24}}, "-2": {"is_settled": false, "nearest_atoms_Å": {"F": [2.07, 2.14, 2.2, 2.2, 2.82, 2.82, 2.82, 2.82, 2.97]}, "guest_off_its_site_Å": 0.78, "the_cell's_moment_μB": 1, "moment_on_the_guest_μB": 0.98, "highest_filled_orbital": {"eV": 6.65, "percent_on_the_guest": 95}, "lowest_empty_orbital": {"eV": 13.74, "percent_on_the_guest": 5}}, "-3": {"is_settled": false, "nearest_atoms_Å": {"F": [1.91, 1.96, 2.27, 2.6, 2.91, 3.07], "Y": [2.78, 3.08, 3.29]}, "guest_off_its_site_Å": 1.41, "largest_move_of_a_host_atom_Å": 0.69, "the_cell's_moment_μB": 0, "moment_on_the_guest_μB": 0.66, "highest_filled_orbital": {"eV": 9.09, "percent_on_the_guest": 37}, "lowest_empty_orbital": {"eV": 13.54, "percent_on_the_guest": 21}}}}}, "structure": {"host": {"relaxed_in": "r²SCAN", "relaxed_by": "our DFT code", "cell": {"a": 6.373, "b": 6.861, "c": 4.377}, "sites": [["Y", "4c", 0.1311, 0.25, 0.0619], ["F", "4c", 0.4773, 0.25, 0.9116], ["F", "8d", 0.1653, 0.5632, 0.8795]], "starting_structure": "a measured one from the Crystallography Open Database"}, "defect_in_r²SCAN": {"supercell_vectors_Å": [[6.373, -6.861, 4.377], [-6.373, -6.861, -4.377], [6.373, 0.0, -8.753]], "the_16_nearest_atoms_from_the_guest_by_charge_Å": {"+3, not settled": [["F", 0.17, -1.67, -0.57], ["F", -0.26, 1.63, 0.63], ["F", 1.66, 0.46, -0.51], ["F", -0.85, 0.5, -1.51], ["F", -1.61, -0.6, 0.55], ["F", 0.86, -0.53, 1.5], ["F", 1.48, 2.03, 1.49], ["F", -2.25, 1.95, 0.41], ["F", 1.15, -0.77, -2.8], ["F", -1.33, 0.63, 2.81], ["F", 1.1, 1.87, -2.71], ["Y", -1.81, -2.97, -0.27], ["F", -0.83, -2.92, 1.74], ["F", 2.34, -2.87, 0.41], ["F", -3.03, -1.54, -1.56], ["Y", 3.12, 0.54, 2.0]], "+2, not settled": [["F", -0.26, 1.65, 0.59], ["F", 0.17, -1.68, -0.55], ["F", 1.66, 0.47, -0.5], ["F", -0.86, 0.49, -1.51], ["F", -1.62, -0.6, 0.54], ["F", 0.86, -0.54, 1.5], ["F", 1.45, 1.99, 1.58], ["F", -2.3, 1.96, 0.42], ["F", 1.15, -0.77, -2.78], ["F", -1.33, 0.62, 2.81], ["F", 1.1, 1.87, -2.68], ["Y", -1.81, -2.97, -0.26], ["F", -0.83, -2.91, 1.75], ["F", 2.33, -2.87, 0.42], ["F", -3.04, -1.54, -1.56], ["Y", 3.12, 0.56, 2.02]], "+1, not settled": [["F", -0.87, -1.42, 0.65], ["F", 1.61, -0.58, -0.54], ["F", -0.81, -0.38, -1.57], ["F", 0.42, 1.66, -0.59], ["F", 0.92, 0.53, 1.48], ["F", -1.55, 0.81, 0.51], ["F", 1.56, -1.94, 1.61], ["F", 0.33, -2.94, -0.7], ["F", -1.15, -0.45, 2.87], ["F", 1.35, 0.77, -2.87], ["Y", -1.57, 3.0, -0.32], ["F", -0.54, 2.98, 1.74], ["Y", -3.04, -0.52, 1.87], ["F", -2.82, 1.59, -1.63], ["F", 1.35, -1.82, -2.89], ["Y", 3.23, -0.62, 1.92]], "0, not settled": [["F", -0.9, -0.46, -1.53], ["F", 1.7, -0.48, -0.51], ["F", 0.91, 0.65, 1.48], ["F", -1.64, 0.67, 0.55], ["F", 0.15, 1.81, -0.6], ["F", 1.23, -1.85, 1.68], ["F", 0.08, -2.76, -0.53], ["F", -2.12, -1.87, 0.55], ["F", 1.14, 0.82, -2.79], ["F", -1.27, -0.56, 2.81], ["Y", -1.79, 3.0, -0.27], ["F", 1.14, -1.79, -2.81], ["F", -0.81, 2.99, 1.77], ["Y", 2.98, -0.55, 1.95], ["Y", -3.24, -0.55, 1.88], ["F", -3.05, 1.62, -1.56]], "-1, not settled": [["F", 0.13, 1.87, -0.54], ["F", 1.95, -0.36, -0.41], ["F", -1.03, -0.35, -1.75], ["F", -1.82, 0.83, 0.54], ["F", 1.06, 0.87, 1.61], ["F", 0.07, -2.59, -0.5], ["F", 1.19, -1.72, 1.73], ["F", -2.14, -1.75, 0.58], ["F", 1.17, 0.93, -2.71], ["F", -1.25, -0.42, 2.84], ["F", 1.17, -1.67, -2.72], ["Y", 2.94, -0.4, 1.92], ["Y", -1.8, 3.05, -0.22], ["F", -0.83, 3.08, 1.84], ["Y", -3.23, -0.4, 1.92], ["Y", 3.03, -0.37, -2.42]], "-2, not settled": [["F", -1.42, 0.0, -1.42], ["F", 2.04, 0.0, 0.27], ["F", -0.15, 2.12, -0.02], ["F", -0.15, -2.12, -0.02], ["F", 0.94, 1.31, -2.24], ["F", 0.94, -1.32, -2.24], ["F", 1.0, -1.35, 2.32], ["F", 1.0, 1.35, 2.32], ["F", -2.46, 1.37, 1.08], ["F", -2.46, -1.37, 1.08], ["Y", 2.78, 0.0, -1.86], ["Y", -0.39, 0.0, -3.57], ["Y", 2.72, 0.0, 2.46], ["F", -1.53, 0.0, 3.37], ["Y", 1.12, 3.42, -1.34], ["F", 3.0, 2.15, -1.07]], "-3, not settled": [["F", 0.5, -0.89, -1.5], ["F", -0.84, 0.93, 1.35], ["F", 1.55, 1.81, 0.23], ["Y", -1.88, -0.52, -1.71], ["F", -0.91, -2.05, 1.33], ["F", -1.86, 1.73, -1.04], ["Y", -0.42, 2.89, 0.35], ["F", -3.04, -0.54, 0.27], ["F", 1.45, -2.85, 0.16], ["Y", -1.93, -0.58, 2.57], ["F", -0.63, 0.74, -3.17], ["F", 2.56, 0.74, -2.07], ["F", -1.73, -2.71, -1.03], ["F", 0.56, 2.88, -1.93], ["F", 0.04, -0.55, 3.46], ["F", 2.57, 0.82, 2.43]]}}}, "notes": {"on all the methods": ["Charges from +3 to −3 were calculated, in a supercell of 96 atoms whose images lie 10.3 Å apart. There, at one mean-value k-point, away from Γ, VASP relaxed 87 defect structures with PBEsol, and then, with r²SCAN, the best at each charge that the defect held. A relaxation stops, often at its first step in the second functional, once it is predicted to gain under 4 meV more in the first or 8 meV in the second (16 after its first step), and that gain is counted. One that runs out of steps may have up to 50 meV left. The size correction (after Kumagai and Oba) uses a static permittivity of 9.2 to 14.2 by axis.", "Only the nearest neighbours are listed, so longer bonds may be left out.", "Every value leaves out spin–orbit coupling, which in r²SCAN hardly changes the host's gap.", "The host was relaxed with its symmetry kept. On a coarser k-mesh that both codes took, VASP's gap with the supercell's PAW files differs from our DFT code's in HSE06 by −0.010 eV (−0.1%), and in DD-RSH-CAM by −0.026 eV (−0.2%).", "DD-RSH-CAM's share of exact exchange comes from the electronic permittivity in r²SCAN, and wasn't made self-consistent. Fitted to the screening in the random-phase approximation on r²SCAN's bands, its inverse range is 1.52 Å⁻¹.", "The search can miss a lower structure. In the quickest 59 settled defects of a random sample, twelve further random starting structures at each charge that they held lowered the least energy at some Fermi level by over 0.1 eV in 8, in r²SCAN's first supercell, and by up to 1.3 eV (26% of that gap). This record's search had no such random structures.", "To scale any error here, 0.1 eV is 0.98% of this crystal's gap in HSE06. The tests and other runs of ours that the methods' notes cite mostly used earlier builds of the programs."], "on r²SCAN": ["The band edges are HSE06's, by our DFT code, 10.3 eV apart, with the top placed by VASP. Aligned by the mean electrostatic potential, HSE06's valence-band top lies 1.09 eV below r²SCAN's, and its conduction-band bottom 0.48 eV above r²SCAN's, whose gap is 8.68 eV with the supercell's settings. Unless it is said below, a deep level stays put while those edges move, so its depth changes by that edge's shift.", "The defect's levels aren't settled, since at a charge of −3 a run didn't finish or didn't settle.", "The study goes on without counting those runs of the defect, so none of the numbers below is settled.", "At a charge of −1, with two unpaired electrons and 90% of the atoms' spin on one Ni, it has 5 F at 1.95 to 2.11 Å, where Y had 9 F at 2.29 to 2.50 Å (of which 4 F are now 2.64 to 3.13 Å away), and lies 0.5 Å off the site. At a charge of −2, with one unpaired electron and 94% of the atoms' spin on one Ni, it has 4 F at 2.01 to 2.12 Å, where Y had 9 F at 2.29 to 2.50 Å (of which 5 F are now 2.86 to 3.70 Å away), and lies 0.9 Å off the site. At a charge of 0, with one unpaired electron and 82% of the atoms' spin on one Ni, it has 5 F at 1.83 to 1.91 Å, where Y had 9 F at 2.29 to 2.50 Å (of which 4 F are now 2.78 to 3.13 Å away), and lies 0.6 Å off the site. At a charge of +1, it has 6 F at 1.79 to 1.82 Å, where Y had 9 F at 2.29 to 2.50 Å (of which 3 F are now 2.96 to 3.12 Å away), and lies 0.6 Å off the site, and one F atom has moved 1.0 Å towards the defect's site. At a charge of −3, it has 3 F at 1.81 to 2.39 Å, where Y had 9 F at 2.29 to 2.50 Å (of which 6 F are now 2.61 to 3.97 Å away), and lies 1.6 Å off the site.", "Formation energy, not settled: −0.45 eV with the Fermi level in mid-gap (−0.58 eV at the valence-band top and −9.46 eV at the conduction-band bottom), under the conditions of growth that favour the defect most, with chemical potentials, counted from the elements at 0 K, of −4.69 eV for Ni and −14.70 eV for Y, in equilibrium with F₂ gas at 1000 K and 1 bar and solid NiF₂ from the Materials Project. Where the energy is below zero, the defect would form until it had moved the Fermi level.", "Its luminescence isn't settled, since its levels aren't, so these numbers are only for information. The atoms then move, by 6.6 amu^½ Å in mass-weighted distance, and give 1.82 eV to phonons, so the emission peaks at 5.59 eV. Of that relaxation, 0.60 eV is the correction for the cell's size, mostly for the ions' polarisation beyond it. The motion and its forces are only those within the cell. By the forces that set off that motion, the phonons' mean energy is 41 meV, and so the Huang–Rhys factor is 44. That makes the band 0.65 eV wide at half its height in the cold, and 0.79 eV at 300 K. The two states' parabolas cross 4.3 eV up, which is the classical barrier to capture without light. Any error in HSE06's gap passes into these energies.", "At a charge of +3, +1 and −3 at least one starting structure didn't settle, or moved atoms too far out for this cell, and is left out. Where Ni has a partly filled d or f shell, its levels are less sure, since r²SCAN misplaces such a shell. The spin isn't settled, since with three unpaired electrons the charge of 0 lies only about 0.14 eV higher than with one.", "The chemical potentials rest on energies at 0 K in r²SCAN, by our DFT code, of the elements, the host and any competing phases, each relaxed within its symmetry and searched for lower magnetic states in small cells. Those phases were picked from lists of known and predicted crystals by earlier calculations and learned potentials' estimates, so one may have been missed. Unmeasured cells that seem to be only the host with a little of the guest weren't counted."], "on HSE06": ["The defect's levels aren't settled, since at a charge of −3 a run didn't finish or didn't settle. The study goes on without counting those runs of the defect, so none of the numbers below is settled.", "Our DFT code then relaxed the perfect cell and 14 of the defect's structures in HSE06, on the same lattice. The perfect cell's atoms moved by up to 0.01 Å, which gained 0.02 eV, and the defect's structures were given the same moves beforehand. The valence-band top and the gap of 10.23 eV are HSE06's by our DFT code for the crystal's own cell, whose atoms were relaxed likewise, but on a k-mesh and with its symmetry kept. That narrowed the gap by 0.03 eV.", "At each structure's end our DFT code searched for a lower electronic state, with the net spin free. The atoms were held in that search, so it can miss a state that is lower only once they have moved. At a charge of +3 the state that counts is that search's, with opposed moments and no net spin, and lies 0.37 eV below the state with no net spin from which the search began, which is part of its gain on relaxing.", "At a charge of +3 the defect was also relaxed from the structure and spin that it has in DD-RSH-CAM, which gave no clearly lower state that it holds tightly. At a charge of +2 the defect was also relaxed from the structure and spin that it has in DD-RSH-CAM, which gave the state that counts, whose gain on relaxing is from there. At a charge of 0 the defect was also relaxed from the structure and spin that it has in DD-RSH-CAM, which gave no clearly lower state that it holds tightly. At a charge of −3 the defect was also relaxed from the structure and spin that it has in DD-RSH-CAM, which gave the state that counts, whose gain on relaxing is from there.", "At a charge of −1, with two unpaired electrons and 91% of the atoms' spin on one Ni, it has 5 F at 1.96 to 2.13 Å, where Y had 9 F at 2.29 to 2.51 Å (of which 4 F are now 2.65 to 3.14 Å away), and lies 0.5 Å off the site. At a charge of 0, with one unpaired electron and 86% of the atoms' spin on one Ni, it has 5 F at 1.80 to 1.91 Å, where Y had 9 F at 2.29 to 2.51 Å (of which 4 F are now 2.82 to 3.16 Å away), and lies 0.6 Å off the site. At a charge of −2, with one unpaired electron and 94% of the atoms' spin on one Ni, it has 4 F at 2.06 to 2.17 Å, where Y had 9 F at 2.29 to 2.51 Å (of which 5 F are now 2.79 to 3.57 Å away), and lies 0.8 Å off the site. At a charge of +1, with two unpaired electrons and 91% of the atoms' spin on one Ni and two F, it has 5 F at 1.80 to 1.90 Å, where Y had 9 F at 2.29 to 2.51 Å (of which 4 F are now 2.62 to 3.17 Å away), and lies 0.6 Å off the site. At a charge of −3, it has 3 F at 1.83 to 2.40 Å, where Y had 9 F at 2.29 to 2.51 Å (of which 6 F are now 2.63 to 3.96 Å away), and lies 1.6 Å off the site.", "The defect's own relaxation in HSE06 gained 1.29 eV at +3, 0.21 eV at +2, 0.74 eV at +1, 0.03 eV at 0, 0.01 eV at −1, 0.06 eV at −2 and 0.22 eV at −3.", "Its luminescence isn't settled, since its levels aren't, so these numbers are only for information. The atoms then move, by 6.0 amu^½ Å in mass-weighted distance, and give 1.76 eV to phonons, so the emission peaks at 5.56 eV. Of that relaxation, 0.60 eV is the correction for the cell's size, mostly for the ions' polarisation beyond it. The motion and its forces are only those within the cell. By the forces that set off that motion, the phonons' mean energy is 46 meV, and so the Huang–Rhys factor is 39. That makes the band 0.67 eV wide at half its height in the cold, and 0.79 eV at 300 K. The two states' parabolas cross 4.4 eV up, which is the classical barrier to capture without light. Any error in HSE06's gap passes into these energies.", "At a charge of +3, +1 and −3 at least one starting structure didn't settle, or moved atoms too far out for this cell, and is left out. Where Ni has a partly filled d or f shell, its levels are less sure, since its starting structures and spins come from semilocal functionals, and a hybrid too can misplace such a shell. That near the valence-band top, and at so high a charge, (+3/+2) may not lie in the gap at all, given the error of the correction for the cell's size."], "on DD-RSH-CAM": ["The defect's levels aren't settled, since at a charge of −3 a run didn't finish or didn't settle. The study goes on without counting those runs of the defect, so none of the numbers below is settled.", "Our DFT code then relaxed the perfect cell and 15 of the defect's structures in DD-RSH-CAM, on the same lattice. The perfect cell's atoms moved by up to 0.03 Å, which gained 0.12 eV, and the defect's structures were given the same moves beforehand. The valence-band top and the gap of 13.52 eV are DD-RSH-CAM's by our DFT code for the crystal's own cell, whose atoms were relaxed likewise, but on a k-mesh and with its symmetry kept. That narrowed the gap by 0.08 eV. DD-RSH-CAM's share of exact exchange falls from 100% at short range to 39% at long range, which is the inverse of the crystal's electronic permittivity, and is half way between at 0.3 Å.", "At each structure's end our DFT code searched for a lower electronic state, with the net spin free. The atoms were held in that search, so it can miss a state that is lower only once they have moved. At a charge of +1 the state that counts is that search's, with four unpaired electrons, and lies 0.83 eV below the state with two unpaired electrons from which the search began, which is part of its gain on relaxing. At a charge of 0 the state that counts is that search's, with three unpaired electrons, and lies 0.81 eV below the state with one unpaired electron from which the search began, which is part of its gain on relaxing. At a charge of −3 the state that counts is that search's, with opposed moments and no net spin, and lies 0.80 eV below the state with no net spin from which the search began, which is part of its gain on relaxing.", "At a charge of +3 the defect was also relaxed from the structure and spin that it has in HSE06, which gave the state that counts, whose gain on relaxing is from there. At a charge of +2 the defect was also relaxed from the structure and spin that it has in HSE06, which gave no clearly lower state that it holds tightly. At a charge of +1 the defect was also relaxed from the structure and spin that it has in HSE06, which gave the state that counts, whose gain on relaxing is from there. At a charge of 0 the defect was also relaxed from the structure and spin that it has in HSE06, which gave no clearly lower state that it holds tightly. At a charge of −3 the defect was also relaxed from the structure and spin that it has in HSE06, which gave no clearly lower state that it holds tightly.", "As the Fermi level rises through the gap, the defect's charge goes from +3 to +1, then 0, then −1, then −2, then −3. (+3/+1) lies 1.83 eV above the valence-band top and 11.68 eV below the conduction-band bottom.", "That puts (+3/+2) 9.95 eV, (+2/+1) 9.04 eV, (+1/0) 8.88 eV, (0/−1) 7.90 eV, (−1/−2) 2.84 eV and (−2/−3) 1.04 eV below HSE06's conduction-band bottom.", "At a charge of −1, with two unpaired electrons and 95% of the atoms' spin on one Ni, it has 5 F at 1.96 to 2.13 Å, where Y had 9 F at 2.27 to 2.55 Å (of which 4 F are now 2.71 to 3.18 Å away), and lies 0.5 Å off the site. At a charge of 0, with three unpaired electrons and 87% of the atoms' spin on one Ni, it has 5 F at 1.84 to 1.88 Å, where Y had 9 F at 2.27 to 2.55 Å (of which 4 F are now 2.84 to 3.22 Å away), and lies 0.6 Å off the site. At a charge of −2, with one unpaired electron and 96% of the atoms' spin on one Ni, it has 4 F at 2.07 to 2.20 Å, where Y had 9 F at 2.27 to 2.55 Å (of which 5 F are now 2.82 to 3.63 Å away), and lies 0.8 Å off the site. At a charge of +1, with four unpaired electrons and 65% of the atoms' spin on one Ni, it has 5 F at 1.83 to 1.88 Å, where Y had 9 F at 2.27 to 2.55 Å (of which 4 F are now 2.60 to 3.24 Å away), and lies 0.7 Å off the site. At a charge of −3, it has 3 F at 1.91 to 2.27 Å, where Y had 9 F at 2.27 to 2.55 Å (of which 6 F are now 2.60 to 3.83 Å away), and lies 1.4 Å off the site.", "The defect's own relaxation in DD-RSH-CAM gained 0.30 eV at +3, 0.81 eV at +2, 0.89 eV at +1, 0.90 eV at 0, 0.03 eV at −1, 0.16 eV at −2 and 1.00 eV at −3.", "At a charge of 0 the defect can capture an electron from the conduction-band bottom, which frees 9.24 eV. Its luminescence isn't settled, since its levels aren't, so these numbers are only for information. The atoms then move, by 3.4 amu^½ Å in mass-weighted distance, and give 2.02 eV to phonons, so the emission peaks at 7.22 eV. Of that relaxation, 0.61 eV is the correction for the cell's size, mostly for the ions' polarisation beyond it. The motion and its forces are only those within the cell. By the forces that set off that motion, the phonons' mean energy is 60 meV, and so the Huang–Rhys factor is 34. That makes the band 0.82 eV wide at half its height in the cold, and 0.91 eV at 300 K. The two states' parabolas cross 6.4 eV up, which is the classical barrier to capture without light. Any error in DD-RSH-CAM's gap passes into these energies.", "At a charge of +3, +1 and −3 at least one starting structure didn't settle, or moved atoms too far out for this cell, and is left out. Where Ni has a partly filled d or f shell, its levels are less sure, since its starting structures and spins come from semilocal functionals, and a hybrid too can misplace such a shell.", "No charge more positive than +3 was calculated, though it may reach one, so a level may be missing, and the formation energy too high."]}, "run_times": ["HSE06 single point, with a search for lower states, in our DFT code, 2 runs (96 atoms): 589 to 1,711 s each on 8 vCPUs (AMD EPYC, Intel Xeon).", "HSE06 relaxation, with a search for lower states, in our DFT code, 15 runs (96 atoms): 277 to 7,494 s each on 8 vCPUs (AMD EPYC, Intel Xeon).", "HSE06 band edges of the host in our DFT code (16 atoms): 16 s on 16 vCPUs (AMD EPYC).", "HSE06 relaxation of the host's own cell in our DFT code (16 atoms): 85 s on 8 vCPUs (AMD EPYC).", "HSE06 band edges of the host in our DFT code (16 atoms): 59 s on 8 vCPUs (AMD EPYC).", "DD-RSH-CAM single point, with a search for lower states, in our DFT code, 2 runs (96 atoms): 983 to 1,374 s each on 8 vCPUs (AMD EPYC).", "DD-RSH-CAM relaxation, with a search for lower states, in our DFT code, 17 runs (96 atoms): 832 to 27,304 s each on 8 vCPUs (AMD EPYC, Intel Xeon).", "DD-RSH-CAM band edges of the host in our DFT code (16 atoms): 34 s on 16 vCPUs (AMD EPYC).", "DD-RSH-CAM relaxation of the host's own cell in our DFT code (16 atoms): 115 s on 8 vCPUs (AMD EPYC).", "DD-RSH-CAM band edges of the host in our DFT code (16 atoms): 91 s on 8 vCPUs (AMD EPYC)."]}